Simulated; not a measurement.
{"formula": "Zr13Zn2", "space_group": "P-1", "property": "orbital make-up of the electronic states", "method": {"name": "r²SCAN, with Löwdin's projections of the states", "program": "our DFT code", "known_error": "In our tests on 61 crystals, our DFT code and VASP agreed within 0.05 eV on a centre and 1 point on a share nine times in ten, but another choice of orbitals often changes a share by 10 to 60% of itself, and typically moves a centre by 0.1 eV, or by 0.3 for an early metal's d and 0.7 for a metal's p."}, "notes": ["Our DFT code projects the states on free atoms' orbitals, made orthogonal by Löwdin's method, and our own script averages over energy, so counts and shares are approximate.", "A shell's centre is the mean energy of the middle 80% of its filled states, over all its element's atoms, and its marks are the means around their 10% and 90% points. Its count includes its share of the bonds, so a formally empty shell has one too.", "In our tests against measurement (in arXiv:1505.05245 and arXiv:2007.11150), r²SCAN put the d states of Zn and Cd 1.6 to 3.2 eV too high.", "Energies are from the Fermi level, and states are counted down to −17 eV. A shell may have gaps between its marks, so its centre is a mean and needn't be a level. Weight in a distant band can pull a mark far out, and the centre too.", "Densities of states are of both spins, and are converged to about 5%, except beside narrow peaks and in dips. Those at the Fermi level are averaged over about 0.1 eV, so beside a steep edge they take in its tail.", "The rest of the states lies in shells that aren't named, such as most elements' outer s, or in no orbital, as between the atoms. Most metals' empty p shells aren't projected on, so their neighbours' counts and shares take in part of that weight."], "structure": {"cell": {"a": 5.892, "b": 7.849, "c": 8.024, "alpha": 65.03, "beta": 80.87, "gamma": 81.92}, "sites": [["Zr", "1a", 0, 0, 0], ["Zr", "2i", 0.1061, 0.437, 0.7445], ["Zr", "2i", 0.2016, 0.1981, 0.2015], ["Zr", "2i", 0.2814, 0.6259, 0.9756], ["Zr", "2i", 0.2929, 0.9534, 0.6277], ["Zr", "2i", 0.3933, 0.3963, 0.4019], ["Zr", "2i", 0.4724, 0.8319, 0.1828], ["Zn", "2i", 0.0796, 0.773, 0.4328]], "relaxed_in": "r²SCAN", "starting_structure": "a calculated one from the Alexandria database"}, "values": {"filled_shells": {"Zr 4d": {"electrons_per_atom": 3.2, "centre_eV": -1.4, "lower_mark_eV": -2.8, "upper_mark_eV": -0.3}, "Zn 3d": {"electrons_per_atom": 9.9, "centre_eV": -7.11, "lower_mark_eV": -7.2, "upper_mark_eV": -7.0}}, "states_at_the_fermi_level_per_eV_per_atom": 0.84, "mean_states_per_eV_per_atom_in_ranges_from_the_fermi_level": {"−1.5 to 0 eV": 1.15, "−0.3 to 0 eV": 1.01, "0 to 0.3 eV": 0.88, "0 to 1.5 eV": 1.09}, "shares_at_the_fermi_level_percent": {"Zr 4d": 84, "the rest": 16}, "states_at_the_fermi_level_per_eV_per_atom_of_its_element": {"Zr 4d": 0.81, "Zn 3d": 0.015}}, "ground_state": {"method": "r²SCAN", "program": "our DFT code", "energy_above_hull_meV_per_atom": 47, "magnetic_order": "none"}, "notes_on_the_results": {"notes": ["Within 1.5 eV of the Fermi level the density of states, per eV and atom and averaged over about 0.1 eV, is highest (1.35) at −0.85 eV. Within 1.5 eV of the Fermi level it is lowest (0.82) at +0.05 eV."]}, "run_times": {"this_property": ["Our DFT code, r²SCAN single point with density of states (15 atoms, 150 k-points, 1,080-point k-mesh for the density of states): 1.9 min on 16 vCPUs (AMD EPYC)."]}}